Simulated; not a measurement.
{"formula": "YbNiIn4", "space_group": "Cmcm", "property": "orbital make-up of the electronic states", "method": {"name": "r²SCAN, with Löwdin's projections of the states", "program": "our DFT code", "known_error": "In our tests on 61 crystals, our DFT code and VASP agreed within 0.05 eV on a centre and 1 point on a share nine times in ten, but another choice of orbitals often changes a share by 10 to 60% of itself, and typically moves a centre by 0.1 eV, or by 0.3 for an early metal's d and 0.7 for a metal's p."}, "notes": ["Our DFT code projects the states on free atoms' orbitals, made orthogonal by Löwdin's method, and our own script averages over energy, so counts and shares are approximate.", "A shell's centre is the mean energy of the middle 80% of its filled states, over all its element's atoms, and its marks are the means around their 10% and 90% points. Its count includes its share of the bonds, so a formally empty shell has one too.", "Energies are from the Fermi level, and states are counted down to −12 eV, or −17 for Yb 5d, In 5s and In 5p. A shell may have gaps between its marks, so its centre is a mean and needn't be a level. Weight in a distant band can pull a mark far out, and the centre too.", "Densities of states are of both spins, and are converged to about 5%, except beside narrow peaks and in dips. Those at the Fermi level are averaged over about 0.1 eV, so beside a steep edge they take in its tail.", "The rest of the states lies in shells that aren't named, such as most elements' outer s, or in no orbital, as between the atoms. Most metals' empty p shells aren't projected on, so their neighbours' counts and shares take in part of that weight.", "The d shell of Yb is wide enough to take in part of the neighbours' states, so its weight in the filled states and at the Fermi level can be too high.", "These states are calculated without spin–orbit coupling, which would split In 5p and Yb 4f.", "The remaining notes are on the crystal's structure and ground state.", "r²SCAN binds trivalent Yb too weakly, by about 0.6 eV for each Yb atom beyond its usual error, and divalent YbCl₂ by 0.4, in our tests against measurement. It also puts Yb's filled 4f levels too high, which narrows the gap of a compound of divalent Yb or closes it."], "caution": "The crystal's structure or ground state is in some doubt; see the notes after the results.", "values": {"filled_shells": {"Yb 5d": {"electrons_per_atom": 1.9, "centre_eV": -3.19, "lower_mark_eV": -7.7, "upper_mark_eV": -0.5}, "Yb 4f": {"electrons_per_atom": 13.8, "centre_eV": -0.35, "lower_mark_eV": -0.4, "upper_mark_eV": -0.3}, "Ni 3d": {"electrons_per_atom": 8.9, "centre_eV": -1.79, "lower_mark_eV": -2.8, "upper_mark_eV": -1.0}, "In 5s": {"electrons_per_atom": 1.0, "centre_eV": -5.7, "lower_mark_eV": -9.0, "upper_mark_eV": -2.0}, "In 5p": {"electrons_per_atom": 2.0, "centre_eV": -3.25, "lower_mark_eV": -7.5, "upper_mark_eV": -0.7}}, "states_at_the_fermi_level_per_eV_per_atom": 0.46, "mean_states_per_eV_per_atom_in_ranges_from_the_fermi_level": {"−1.5 to 0 eV": 2.13, "−0.3 to 0 eV": 1.48, "0 to 0.3 eV": 0.36, "0 to 1.5 eV": 0.36}, "shares_at_the_fermi_level_percent": {"In 5p": 33, "Yb 4f": 31, "Ni 3d": 13, "Yb 5d": 12, "In 5s": 8, "the rest": 3}, "states_at_the_fermi_level_per_eV_per_atom_of_its_element": {"Yb 5d": 0.34, "Yb 4f": 0.86, "Ni 3d": 0.35, "In 5s": 0.055, "In 5p": 0.23}}, "structure": {"cell": {"a": 4.38, "b": 16.515, "c": 7.27}, "sites": [["Yb", "4c", 0, 0.3756, 0.25], ["Ni", "4c", 0, 0.7266, 0.25], ["In", "4a", 0, 0, 0], ["In", "4c", 0, 0.5716, 0.25], ["In", "8f", 0, 0.1873, 0.0474]], "relaxed_in": "r²SCAN", "starting_structure": "a calculated one from the Materials Project"}, "ground_state": {"method": "r²SCAN", "program": "our DFT code", "energy_above_hull_meV_per_atom": 5, "magnetic_order": "none"}, "notes_on_the_results": {"notes": ["Within 1.5 eV of the Fermi level the density of states, per eV and atom and averaged over about 0.1 eV, is highest (10.66) at −0.35 eV. It stays above half of that from −0.47 to −0.28 eV. Within 1.5 eV of the Fermi level it is lowest (0.28) at +0.50 eV.", "The remaining notes are on the crystal's structure and ground state.", "The crystal's relaxation began in space group P2_1/m with 12 atoms in the primitive cell, and ended within 0.03 Å of the higher symmetry of space group Cmcm.", "Spin–orbit coupling takes the ground state's density of states at the Fermi level from 0.46 to 0.73 per eV per atom. So large a change may come from a sharp peak, and is then unreliable."]}, "run_times": {"this_property": ["Our DFT code, r²SCAN single point with density of states (12 atoms, 225 k-points, 1,152-point k-mesh for the density of states): 78 s on 16 vCPUs (AMD EPYC)."]}}